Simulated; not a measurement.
{"formula": "SrBi2Ta2O9", "space_group": "Cmc2_1", "property": "a dopant's or impurity's charge states, levels and formation energy", "of": {"defect": "Si on Sr's site"}, "series": ["Guests on Sr's site in SrBi2Ta2O9 (Cmc2_1)", "Si on Sr's site in different crystals"], "results": {"r²SCAN": {"method": {"name": "r²SCAN supercell at one k-point, searched from several starting structures in PBEsol, corrected for its size, and set against HSE06's band edges, with the energies of the states that are stable or nearly so from a larger supercell of 252 atoms", "program": "VASP 6.6.1 for the supercells and the alignment of the band edges, and our DFT code for the host's permittivities, gap in HSE06 and competing phases, with our own scripts for the search, the relaxations and the size correction", "known_error": "As it's run here, against 16 measured levels of s and p elements on a site (12 in Si or Ge), this method was 0.09 eV off on average, or 7% of the gap (34% at worst), where guessing mid-gap is 31% off. That passed our mark. It gave no value for 2 more. The tests of the method as it's run here weren't blind: the calculation, and our rules for which values count, were refined after results on those cases had been seen, though nothing was fitted to them. Formation energies were checked only for 8 interstitial 3d metals in Si, and were 0.43 eV (16%) from measured ones on average, and mostly too low.", "formation_energies": "They are VASP's, all lowered by 0.06 eV, which is our DFT code's difference from it on single points at a charge of +2, each with its own elements. That is because VASP's PAW files here are lighter."}, "values": {"host_band_gap_in_HSE06_eV": 3.77, "stable_charges": [2, 0], "further_charges_may_be_stable": true, "transition_levels": [{"charges": "+2/0", "above_valence_band_eV": 3.52, "below_conduction_band_eV": 0.25}], "formation_energy_with_fermi_level_at_valence_band_top_eV": {"+2": -1.94, "0": 5.1}, "formation_energy_with_fermi_level_in_mid_gap_eV": 1.83, "growth_for_these_energies": {"favours_the_defect": "most", "chemical_potentials_from_elements_at_0_K_eV": {"Si": -4.79, "Sr": -5.01}, "in_equilibrium_with": ["elemental Bi", "solid Bi₄Si₃O₁₂ from the Materials Project", "solid BiTaO₄ from the Materials Project", "solid SrTa₂O₆ from the Materials Project"]}}, "bader_charges": {"method": "Bader's partition of r²SCAN's density in our DFT code, on VASP's structures and spins, in units of e. They are usually much smaller than formal charges.", "by_the_cell's_charge": {"+2": {"guest": 3.28, "atom_that_it_replaces": 1.63, "nearest_neighbours": [{"element": "O", "count": 4, "mean_charge": -1.56, "in_the_perfect_crystal": -1.36}]}, "0": {"guest": 1.77, "atom_that_it_replaces": 1.63, "nearest_neighbours": [{"element": "O", "count": 3, "mean_charge": -1.52, "in_the_perfect_crystal": -1.37}]}}}, "second_code": {"method": "Our DFT code repeated the stable states in r²SCAN as single points on VASP's structures and spins, with its own PAW files and its own energies of the elements. It then searched each for a lower electronic state, with the spin free and the atoms held. The structures, the band edges, any change in a larger supercell and any hydrogen-like estimate are taken from the first calculation, so those aren't checked.", "levels_above_valence_band": {"(+2/0)": {"VASP_eV": 3.52, "dft_eV": 3.55, "difference_as_percent_of_the_gap": 1.0}}, "formation_energy_from_the_elements_in_mid_gap": {"VASP_eV": 2.12, "dft_eV": 2.05, "difference_as_percent": -3.0}, "search_by_charge": {"+2": "It found no state more than 0.05 eV lower.", "0": "It found no state more than 0.05 eV lower."}}}, "HSE06": {"method": {"name": "HSE06 supercell at one k-point, with the atoms relaxed from where r²SCAN left them after a search in PBEsol, and corrected for its size, with r²SCAN's changes of energy in a larger supercell of 252 atoms", "program": "Our DFT code, after the semilocal runs in VASP 6.6.1, with our own scripts for the search, the relaxations and the size correction", "known_error": "As it's run here, against 18 measured levels of s and p elements on a site (13 in Si or Ge), this method was 0.08 eV off on average, or 9% of the gap (36% at worst), and mostly too high, where guessing mid-gap is 32% off. That passed our mark. The tests of the method as it's run here weren't blind: the calculation, and our rules for which values count, were refined after results on those cases had been seen, though nothing was fitted to them."}, "values": {"host_band_gap_eV": 3.76, "stable_charges": [2, 0], "further_charges_may_be_stable": true, "transition_levels": [{"charges": "+2/0", "above_valence_band_eV": 3.51, "below_conduction_band_eV": 0.25}]}}, "DD-RSH-CAM": {"method": {"name": "DD-RSH-CAM supercell at one k-point, with the atoms relaxed from where r²SCAN left them after a search in PBEsol, and corrected for its size, with r²SCAN's changes of energy in a larger supercell of 252 atoms", "program": "Our DFT code, after the semilocal runs in VASP 6.6.1, with our own scripts for the search, the relaxations and the size correction", "known_error": "As it's run here, against 16 measured levels of s and p elements on a site (13 in Si or Ge), this method was 0.10 eV off on average, or 10% of the gap (42% at worst), and mostly too high, where guessing mid-gap is 31% off. That passed our mark. It gave no value for 2 more. The tests of the method as it's run here weren't blind: the calculation, and our rules for which values count, were refined after results on those cases had been seen, though nothing was fitted to them."}, "values": {"host_band_gap_eV": 4.43, "stable_charges": [2, 0], "further_charges_may_be_stable": true, "transition_levels": [{"charges": "+2/0", "above_valence_band_eV": 3.91, "below_conduction_band_eV": 0.52}]}}}, "agreement": "The functionals r²SCAN, HSE06 and DD-RSH-CAM agree that this defect can turn positive (a donor level), and that it is stable at a charge of +2 and 0. A level counts here however deep it is, and needn't dope the crystal. Further charges may be stable in each. The one level that can be compared is (+2/0): r²SCAN, HSE06 and DD-RSH-CAM put it 93%, 93% and 88% of the way up their gaps, and differ by 5% of the gap. These results aren't independent: the hybrids start from r²SCAN's structures and spins, or from each other's, and try no other charge, and r²SCAN takes HSE06's band edges.", "formation_energy_from_the_elements_in_mid_gap": {"about": "The guest comes from its element at 0 K, and any atom that it replaces returns to its own, so no compound limits their chemical potentials. The Fermi level is in the middle of HSE06's gap, and each method has its own lowest charge there. The elements have r²SCAN's structures and magnetic orders in each method, but for weak moments and moves worth under 0.05 eV, and any change that r²SCAN found in a larger supercell is added in each. Unless it's noted otherwise, the r²SCAN and rev-vdW-DF2 values are VASP's, shifted by our DFT code's difference from it on single points in r²SCAN. The HSE06 value comes from the same code and supercells as its levels, with no dispersion forces. The rev-vdW-DF2 value comes from single points in VASP on r²SCAN's structures and spins, at each charge within 0.5 eV of the lowest in r²SCAN. HSE06's and rev-vdW-DF2's formation energies haven't been checked against measurements.", "r²SCAN": {"program": "VASP, shifted towards our DFT code", "charge": 2, "energy_eV": 2.05}, "HSE06": {"program": "our DFT code", "charge": 2, "energy_eV": 1.84, "by_charge_with_fermi_level_at_valence_band_top_eV": {"+2": -1.91, "0": 5.11}}, "rev-vdW-DF2": {"program": "VASP, shifted towards our DFT code", "charge": 2, "energy_eV": 2.08}, "agreement": {"on_the_sign": "they agree", "spread_eV": 0.24, "spread_as_percent_of_the_mean_size": 12}}, "explaining_quantities": {"about": "These are for the first supercell, and the charges that came out stable, except those whose energy is only an estimate. Each functional relaxes from the last one's structure, and stops once it's predicted to gain under 8 meV more (16 in r²SCAN, after its first step), so distances may be a few hundredths of an Å off its own minimum, or still the last one's. One k-point can split bonds that should be equal, by as much as 6% for a soft centre in a narrow gap, and so a splitting of that size doesn't show a real distortion. A guest's move off its site may be false too. Orbitals are Kohn–Sham ones at the supercell's one k-point, which misses the band edges, and count from that functional's own valence-band top with no correction for the cell's charge, so they aren't transition levels. The nearest atoms needn't all be bonded.", "host_band_edges_on_r²SCAN's_structure_with_the_mean_potentials_aligned": {"r²SCAN": {"valence_band_top_eV": 0.0, "conduction_band_bottom_eV": 2.92}, "HSE06": {"valence_band_top_eV": -0.57, "conduction_band_bottom_eV": 3.2}}, "host_static_permittivity_in_r²SCAN_principal_values": [65.8, 75.7, 85.4], "r²SCAN": {"moments_and_shares": "within VASP's atomic spheres", "nearest_atoms_of_the_replaced_atom_Å": {"O": [2.52, 2.58, 2.58, 2.61, 2.61, 2.7, 2.78, 2.78, 2.88, 3.0, 3.0, 3.03]}, "by_charge": {"+2": {"nearest_atoms_Å": {"O": [1.65, 1.65, 1.67, 1.7, 2.82, 2.87, 3.37], "Ta": [2.88, 2.91, 3.42, 3.45], "Sr": [3.39]}, "guest_off_its_site_Å": 1.04, "largest_move_of_a_host_atom_Å": 1.05, "the_cell's_moment_μB": 0, "highest_filled_orbital": {"eV": 0.03, "percent_on_the_guest": 0}, "lowest_empty_orbital": {"eV": 3.21, "percent_on_the_guest": 0}}, "0": {"nearest_atoms_Å": {"O": [1.77, 1.79, 1.92, 2.81, 2.86, 3.03, 3.11, 3.18], "Ta": [3.02, 3.03, 3.35], "Sr": [3.27]}, "guest_off_its_site_Å": 0.81, "largest_move_of_a_host_atom_Å": 0.42, "the_cell's_moment_μB": 0, "highest_filled_orbital": {"eV": 2.17, "percent_on_the_guest": 50}, "lowest_empty_orbital": {"eV": 3.37, "percent_on_the_guest": 0}}}}, "HSE06": {"moments_and_shares": "Hirshfeld's and Voronoi's, in our DFT code", "nearest_atoms_of_the_replaced_atom_Å": {"O": [2.52, 2.58, 2.58, 2.59, 2.6, 2.69, 2.78, 2.78, 2.88, 2.96, 2.96, 3.04]}, "by_charge": {"+2": {"nearest_atoms_Å": {"O": [1.65, 1.66, 1.66, 1.7, 2.81, 2.85, 3.36], "Ta": [2.86, 2.89, 3.4, 3.44], "Sr": [3.39]}, "guest_off_its_site_Å": 1.06, "largest_move_of_a_host_atom_Å": 1.06, "the_cell's_moment_μB": 0, "highest_filled_orbital": {"eV": 0.05, "percent_on_the_guest": 0}, "lowest_empty_orbital": {"eV": 4.18, "percent_on_the_guest": 0}}, "0": {"nearest_atoms_Å": {"O": [1.78, 1.8, 1.92, 2.78, 2.85, 2.98, 3.09, 3.18, 3.31], "Ta": [3.01, 3.02], "Sr": [3.27]}, "guest_off_its_site_Å": 0.79, "largest_move_of_a_host_atom_Å": 0.43, "the_cell's_moment_μB": 0, "highest_filled_orbital": {"eV": 2.21, "percent_on_the_guest": 56}, "lowest_empty_orbital": {"eV": 4.27, "percent_on_the_guest": 0}}}}, "DD-RSH-CAM": {"moments_and_shares": "Hirshfeld's and Voronoi's, in our DFT code", "nearest_atoms_of_the_replaced_atom_Å": {"O": [2.53, 2.58, 2.58, 2.59, 2.59, 2.7, 2.78, 2.78, 2.88, 2.91, 2.91, 3.03]}, "by_charge": {"+2": {"nearest_atoms_Å": {"O": [1.64, 1.64, 1.65, 1.68, 2.8, 2.82, 3.33], "Ta": [2.83, 2.87, 3.38, 3.45], "Sr": [3.39]}, "guest_off_its_site_Å": 1.07, "largest_move_of_a_host_atom_Å": 1.1, "the_cell's_moment_μB": 0, "highest_filled_orbital": {"eV": 0.02, "percent_on_the_guest": 0}, "lowest_empty_orbital": {"eV": 4.88, "percent_on_the_guest": 0}}, "0": {"nearest_atoms_Å": {"O": [1.76, 1.78, 1.88, 2.76, 2.84, 2.93, 3.09, 3.21, 3.28], "Ta": [2.99, 2.99], "Sr": [3.25]}, "guest_off_its_site_Å": 0.82, "largest_move_of_a_host_atom_Å": 0.44, "the_cell's_moment_μB": 0, "highest_filled_orbital": {"eV": 2.44, "percent_on_the_guest": 58}, "lowest_empty_orbital": {"eV": 4.98, "percent_on_the_guest": 0}}}}}, "structure": {"host": {"relaxed_in": "r²SCAN", "relaxed_by": "our DFT code", "cell": {"a": 25.143, "b": 5.553, "c": 5.558}, "sites": [["Sr", "4a", 0, 0.2478, 0], ["Bi", "8b", 0.1999, 0.2819, 0.0875], ["Ta", "8b", 0.0833, 0.2521, 0.4973], ["O", "4a", 0, 0.2068, 0.4833], ["O", "8b", 0.0675, 0.4914, 0.7453], ["O", "8b", 0.0836, 0.0127, 0.2263], ["O", "8b", 0.1567, 0.317, 0.4776], ["O", "8b", 0.2503, 0.0204, 0.2961]], "starting_structure": "a measured one from the Crystallography Open Database"}, "defect_in_r²SCAN": {"supercell_vectors_Å": [[0.0, 0.0, -11.117], [0.0, 11.105, -5.558], [12.571, -2.776, 0.0]], "the_16_nearest_atoms_from_the_guest_by_charge_Å": {"+2": [["O", -0.66, -1.43, -0.48], ["O", -0.64, 0.39, 1.47], ["O", 0.48, 1.12, -1.13], ["O", 1.46, -0.62, 0.6], ["O", 1.28, 2.16, 1.27], ["O", 1.43, -1.27, -2.14], ["Ta", 1.44, -2.45, -0.51], ["Ta", 1.45, 0.55, 2.47], ["O", -3.12, -0.9, 0.9], ["Sr", -0.84, -2.29, 2.35], ["Ta", 1.21, 0.34, -3.18], ["Ta", 1.2, 3.21, -0.33], ["O", -0.82, 0.23, -3.35], ["O", -0.77, 3.46, -0.39], ["O", -2.8, 1.99, 1.02], ["O", -2.6, 1.86, -1.85]], "0": [["O", 0.29, -1.71, -0.37], ["O", 0.29, 0.18, 1.76], ["O", -1.75, -0.58, 0.54], ["O", -1.59, 2.11, 0.96], ["O", 2.65, -0.76, 0.74], ["Ta", -1.92, 0.6, 2.25], ["O", -1.88, -1.0, -2.15], ["Ta", -1.93, -2.27, -0.58], ["O", 2.12, 2.08, 0.94], ["O", -1.52, 1.96, -1.98], ["Sr", 0.28, -2.29, 2.31], ["Ta", 2.46, -2.21, -0.53], ["O", 2.43, -0.97, -2.1], ["Ta", 2.46, 0.58, 2.21], ["O", 2.03, 1.97, -1.98], ["O", 0.26, 0.32, -3.48]]}}}, "notes": {"on all the methods": ["Charges from +2 to 0 were calculated, in a supercell of 112 atoms whose images lie 11.1 Å apart. There, at one mean-value k-point, away from Γ, VASP relaxed 63 defect structures with PBEsol, and then, with r²SCAN, the best at each charge that the defect held. A relaxation stops, often at its first step in the second functional, once it is predicted to gain under 4 meV more in the first or 8 meV in the second (16 after its first step), and that gain is counted. One that runs out of steps may have up to 50 meV left. The size correction (after Kumagai and Oba) uses a static permittivity of 66 to 85 by axis. Of the structures in PBEsol, 36 began from random distortions, at charges of +2, +1 and 0, and one of these came to no usable end. Where PBEsol left other forms near the best there, the lowest few were relaxed in r²SCAN too. Last, four in PBEsol began from the best structure of a nearby charge. That stage, with its finds carried to nearby charges, lowered the first supercell's own state by 0.12 eV at +2.", "No run was made at a negative charge, since the search stops where PBEsol shows no level of the defect's own for more electrons, so such a state isn't ruled out.", "Only the nearest neighbours are listed, so longer bonds may be left out.", "Every value leaves out spin–orbit coupling, which in r²SCAN narrows the host's gap by 0.02 eV (1%).", "The host was relaxed with its symmetry kept. On a coarser k-mesh that both codes took, VASP's gap with the supercell's PAW files differs from our DFT code's in HSE06 by −0.061 eV (−1.6%), and in DD-RSH-CAM by −0.062 eV (−1.4%). The conduction-band bottom is set by our DFT code's gap, so depths below it from VASP's cells would change by as much against VASP's own.", "DD-RSH-CAM's share of exact exchange comes from the electronic permittivity in r²SCAN, and wasn't made self-consistent. Fitted to the screening in the random-phase approximation on r²SCAN's bands, its inverse range is 1.40 Å⁻¹.", "The search can still miss a lower structure. In 91 settled defects of a random sample, twelve further random starting structures at each charge that they held lowered the least energy at some Fermi level by over 0.1 eV in 11, in r²SCAN's first supercell. The median of those falls was 0.4 eV (17% of the gap), and the largest 1.9 eV. Counting unstable charges too, 27 of 424 states fell by over 0.1 eV. This record's values include no such further random structures.", "At a charge of +2, the stage with random starts replaced the search's earlier state, for a gain of under 0.5 eV. That earlier state didn't go on to any larger supercell or hybrid, where it could be the lower. ", "To scale any error here, 0.1 eV is 2.7% of this crystal's gap in HSE06. The tests and other runs of ours that the methods' notes cite mostly used earlier builds of the programs."], "on r²SCAN": ["Aligned by the mean electrostatic potential, HSE06's valence-band top lies 0.57 eV below r²SCAN's, and its conduction-band bottom 0.28 eV above r²SCAN's, whose gap is 2.92 eV with the supercell's settings. Unless it is said below, a deep level stays put while those edges move, so its depth changes by that edge's shift.", "With r²SCAN, VASP also relaxed the states that are stable or nearly so in a larger supercell, of 252 atoms whose images lie 15.1 Å apart, and corrected them likewise. That changed their energies by −0.05 eV at +2, −0.02 eV at +1 and −0.04 eV at 0. One more state was run in that cell, but at a charge of +1, a carrier that was held in the first cell didn't stay localised there by our test, which can be too strict, so its energy is less sure. The results include those changes, while the structures are the first cell's. Any other charge takes the change of the nearest one that was repeated. Counting from the valence-band top, the first cell alone gave (+2/0) at 3.51 eV.", "The level (+2/0) takes more than one electron at once (negative U), and there the charge +1 lies 0.24 eV higher with its electron self-trapped (and its self-interaction taken out).", "At a charge of +2, it has 5 O at 1.65 to 2.87 Å, where Sr had 12 O at 2.53 to 3.03 Å (of which 7 O are now 2.82 to 3.76 Å away), and lies 1.0 Å off the site, and 2 O atoms have moved 0.8 to 1.1 Å towards the defect's site. At a charge of 0, it has 6 O at 1.77 to 3.03 Å, where Sr had 12 O at 2.53 to 3.03 Å (of which 6 O are now 3.11 to 3.67 Å away), and lies 0.8 Å off the site.", "These further numbers aren't settled. The distortion that traps the electron costs 0.77 eV, so that its light would peak at 2.99 eV.", "With the Fermi level at the valence-band top, the formation energy is 1.82 eV at a charge of +1. By these runs that charge is never stable.", "O₂ is taken as no richer than at 1000 K and 1 bar, and all else is at 0 K. With the Fermi level less than 0.97 eV above the valence-band top its energy is below zero, so it would form until it had pushed the Fermi level back.", "In such a compound of Bi and Ta, HSE06's gap may be too wide as well as too narrow, and the levels' depths err with it. The edges' error also passes into the formation energies of charged states, and of those with a shallow or localised carrier.", "The chemical potentials rest on energies at 0 K in r²SCAN, by our DFT code, of the elements, the host and any competing phases, each relaxed within its symmetry and searched for lower magnetic states in small cells. Those phases were picked from lists of known and predicted crystals by earlier calculations and learned potentials' estimates, so one may have been missed. Unmeasured cells that seem to be only the host with a little of the guest weren't counted."], "on HSE06": ["Our DFT code then relaxed the perfect cell and four of the defect's structures in HSE06, on the same lattice. The perfect cell's atoms moved by up to 0.07 Å, which gained 0.29 eV, and the defect's structures were given the same moves beforehand. The valence-band top and the gap of 3.76 eV are HSE06's by our DFT code for the crystal's own cell, whose atoms were relaxed likewise, but on a k-mesh and with its symmetry kept. That narrowed the gap by 0.01 eV.", "At each structure's end our DFT code searched for a lower electronic state, with the net spin free. The atoms were held in that search, so it can miss a state that is lower only once they have moved. For the states that count it found none more than 0.03 eV lower.", "With r²SCAN, VASP also relaxed the states that are stable or nearly so in a larger supercell, of 252 atoms whose images lie 15.1 Å apart, and corrected them likewise. That changed their energies by −0.05 eV at +2, −0.02 eV at +1 and −0.04 eV at 0. One more state was run in that cell, but at a charge of +1, a carrier that was held in the first cell didn't stay localised there by our test, which can be too strict, so its energy is less sure. HSE06 wasn't run in that cell, and its energies at those charges are given the same changes. Any other charge takes the change of the nearest one that was repeated.", "As the Fermi level rises through the gap, the defect's charge goes from +2 to 0. (+2/0) lies 3.51 eV above the valence-band top and 0.25 eV below the conduction-band bottom. It takes more than one electron at once (negative U), and there the charge +1 lies 0.24 eV higher by a hydrogen-like estimate. No negative state was found to be stable in the gap.", "Counting from the valence-band top, the study from r²SCAN's energies, in HSE06's gap of 3.77 eV on r²SCAN's structure, has (+2/0) at 3.52 eV.", "At a charge of +2, it has 5 O at 1.65 to 2.85 Å, where Sr had 12 O at 2.52 to 3.04 Å (of which 7 O are now 2.81 to 3.74 Å away), and lies 1.1 Å off the site, and 2 O atoms have moved 0.8 to 1.1 Å towards the defect's site. At a charge of 0, it has 6 O at 1.78 to 2.98 Å, where Sr had 12 O at 2.52 to 3.04 Å (of which 6 O are now 3.09 to 3.65 Å away), and lies 0.8 Å off the site.", "The defect's own relaxation in HSE06 gained 0.10 eV at +2, 0.04 eV at +1 and 0.03 eV at 0.", "In such a compound of Bi and Ta, HSE06's gap may be too wide as well as too narrow, and the levels' depths err with it."], "on DD-RSH-CAM": ["Our DFT code then relaxed the perfect cell and four of the defect's structures in DD-RSH-CAM, on the same lattice. The perfect cell's atoms moved by up to 0.13 Å, which gained 1.06 eV, and the defect's structures were given the same moves beforehand. The valence-band top and the gap of 4.43 eV are DD-RSH-CAM's by our DFT code for the crystal's own cell, whose atoms were relaxed likewise, but on a k-mesh and with its symmetry kept. That narrowed the gap by 0.03 eV. DD-RSH-CAM's share of exact exchange falls from 100% at short range to 19% at long range, which is the inverse of the crystal's electronic permittivity, and is half way between at 0.3 Å. Where a band edge is made of d levels whose shell isn't full, DD-RSH-CAM's gap can be far too wide: by 1 to 3 eV in the monoxides from MnO to NiO (Liu et al., 2020, J. Phys.: Condens. Matter 32, 015502). In our tests it is 0.7 eV too wide in TiO₂, whose shell is empty, and in LiCoO₂, whose cobalt has no moment, it is 6.5 eV where HSE06 gives 4.2.", "At each structure's end our DFT code searched for a lower electronic state, with the net spin free. The atoms were held in that search, so it can miss a state that is lower only once they have moved. For the states that count it found none more than 0.03 eV lower.", "With r²SCAN, VASP also relaxed the states that are stable or nearly so in a larger supercell, of 252 atoms whose images lie 15.1 Å apart, and corrected them likewise. That changed their energies by −0.05 eV at +2, −0.02 eV at +1 and −0.04 eV at 0. One more state was run in that cell, but at a charge of +1, a carrier that was held in the first cell didn't stay localised there by our test, which can be too strict, so its energy is less sure. DD-RSH-CAM wasn't run in that cell, and its energies at those charges are given the same changes. Any other charge takes the change of the nearest one that was repeated.", "As the Fermi level rises through the gap, the defect's charge goes from +2 to 0. (+2/0) lies 3.91 eV above the valence-band top and 0.52 eV below the conduction-band bottom. It takes more than one electron at once (negative U), and there the charge +1 lies 0.22 eV higher. No negative state was found to be stable in the gap.", "Counting from the valence-band top, the study from r²SCAN's energies, in HSE06's gap of 3.8 eV, has (+2/0) at 3.52 eV. That puts (+2/0) 0.25 eV below HSE06's conduction-band bottom.", "At a charge of +2, it has 5 O at 1.64 to 2.82 Å, where Sr had 12 O at 2.53 to 3.03 Å (of which 7 O are now 2.80 to 3.76 Å away), and lies 1.1 Å off the site, and one O atom has moved 1.1 Å towards the defect's site. At a charge of 0, it has 6 O at 1.76 to 2.93 Å, where Sr had 12 O at 2.53 to 3.03 Å (of which 6 O are now 3.09 to 3.67 Å away), and lies 0.8 Å off the site.", "The defect's own relaxation in DD-RSH-CAM gained 0.27 eV at +2, 0.07 eV at +1 and 0.05 eV at 0.", "The following capture's numbers are only for information, and aren't settled, since one of its two states isn't counted as stable. At a charge of 0 the defect can capture a hole from the valence-band top, which frees 3.69 eV. The atoms then move, by 2.8 amu^½ Å in mass-weighted distance, and give 1.47 eV to phonons, so the emission peaks at 2.22 eV. Of that relaxation, 0.31 eV is the correction for the cell's size, mostly for the ions' polarisation beyond it. The motion and its forces are only those within the cell. By the forces that set off that motion, the phonons' mean energy is 69 meV, and so the Huang–Rhys factor is 21. That makes the band 0.75 eV wide at half its height in the cold, and 0.80 eV at 300 K. The two states' parabolas cross 0.84 eV up, which is the classical barrier to capture without light. Any error in DD-RSH-CAM's gap passes into these energies. This capture is at the level (+1/0), 3.69 eV above the valence-band top and 0.74 eV below the conduction-band bottom. That isn't among the levels above, since the state at a charge of +1 misses being stable by 0.22 eV where it comes nearest. In that state, with one unpaired electron and 61% of the atoms' spin on one Si, it has 6 O at 1.65 to 2.93 Å, where Sr had 12 O at 2.53 to 3.03 Å (of which 6 O are now 3.19 to 3.81 Å away), and lies 1.0 Å off the site."]}, "run_times": ["HSE06 single point, with a search for lower states, in our DFT code (112 atoms): 852 s on 8 vCPUs (AMD EPYC).", "HSE06 relaxation, with a search for lower states, in our DFT code, 5 runs (112 atoms): 1,200 to 10,150 s each on 8 vCPUs (AMD EPYC, Intel Xeon).", "HSE06 band edges of the host in our DFT code (28 atoms): 61 s on 16 vCPUs (AMD EPYC).", "HSE06 relaxation of the host's own cell in our DFT code (28 atoms): 318 s on 8 vCPUs (AMD EPYC).", "HSE06 band edges of the host in our DFT code (28 atoms): 111 s on 8 vCPUs (AMD EPYC).", "DD-RSH-CAM single point, with a search for lower states, in our DFT code, 2 runs (112 atoms): 1,471 to 1,713 s each on 8 vCPUs (AMD EPYC).", "DD-RSH-CAM relaxation, with a search for lower states, in our DFT code, 6 runs (112 atoms): 2,359 to 9,587 s each on 8 vCPUs (AMD EPYC, Intel Xeon).", "DD-RSH-CAM band edges of the host in our DFT code (28 atoms): 129 s on 16 vCPUs (AMD EPYC).", "DD-RSH-CAM relaxation of the host's own cell in our DFT code (28 atoms): 524 s on 8 vCPUs (AMD EPYC).", "DD-RSH-CAM band edges of the host in our DFT code (28 atoms): 783 s on 8 vCPUs (Intel Xeon).", "HSE06 single point of a reference in our DFT code, 2 runs (1 to 2 atoms): 11 to 17 s each on 8 vCPUs (AMD EPYC).", "r²SCAN single point, with a search for lower states, in our DFT code, 3 runs (112 atoms): 149 to 343 s each on 8 vCPUs (AMD EPYC).", "r²SCAN single point of a reference in our DFT code, 2 runs (1 to 2 atoms): 3 s each on 8 vCPUs (AMD EPYC)."]}